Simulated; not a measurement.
{"formula": "ZnVO3", "space_group": "P-1", "property": "refractive index and optical absorption", "method": {"name": "r²SCAN+U by independent particles, moved to HSE06's gap, without excitons, local fields, phonons or spin–orbit coupling", "program": "dft", "known_error": "We have no test on magnets, and in our tests on 54 other crystals with direct gaps over 1.2 eV, it missed the refractive index measured below the gap by 3% on average."}, "notes": ["The onsets share the error of HSE06's gap. In our tests on seven magnetic oxides of Ti or V, HSE06's gap was 0.9 to 2.2 eV wider than the measured one.", "Coordinates of k are in the reciprocal axes of the conventional cell.", "The remaining notes are on the crystal's structure and ground state.", "r²SCAN+U can choose the wrong magnetic order, or give one to a crystal that really has none.", "A U can give moments to a compound with one d electron that really has none, as it does the metal SrVO₃, and VO₂, whose ions really pair."], "caution": "Some of these results are doubtful; see the notes after them.", "structure": {"cell": {"a": 5.367, "b": 5.481, "c": 5.736, "alpha": 66.36, "beta": 65.74, "gamma": 68.37}, "sites": [["Zn", "2i", 0.0652, 0.4159, 0.2486], ["V", "2i", 0.2453, 0.9093, 0.1002], ["O", "2i", 0.0494, 0.7724, 0.956], ["O", "2i", 0.1964, 0.6537, 0.3959], ["O", "2i", 0.4051, 0.1369, 0.1559]], "relaxed_in": "r²SCAN+U (U = 1 eV on V)", "starting_structure": "a calculated one from the Alexandria database"}, "values": {"refractive_index_at_long_wavelengths": 1.94, "electronic_permittivity": 3.76, "refractive_index_at_589_nm": 1.99, "refractive_index_at_589_nm_by_polarisation": {"at 31° from c": 1.9, "at 32° from a": 1.96, "at 46° from b": 2.12}, "birefringence_at_long_wavelengths": 0.203, "birefringence_at_589_nm": 0.225, "abbe_number": 21, "onset_of_direct_absorption_at_1_per_μm_eV": 3.15, "onset_above_band_gap_eV": 0.13, "onset_of_direct_absorption_at_10_per_μm_eV": 3.55, "direct_absorption_at_589_nm_per_μm": 0, "efficiency_of_an_ideal_solar_cell_0.5_μm_thick_by_direct_absorption_percent": 2.6}, "ground_state": {"method": "r²SCAN+U", "program": "dft", "energy_above_hull_meV_per_atom": 104, "magnetic_order": "ferromagnetic", "kind_of_order_is_decided_in_this_method": false}, "notes_on_the_results": {"notes": ["Every transition is moved up by 1.62 eV, which makes the least direct gap 3.12 eV, as in HSE06. The band gap in HSE06 is 3.03 eV, and without phonons nothing is absorbed between the two.", "The transition across r²SCAN+U's least direct gap, at a point near k = (0.42, 0.43, 0.37), is forbidden or nearly so: its Kane energy 2|p|²/m is under 0.01 eV. No transition at that point up to 3.0 eV higher has a mean Kane energy of 1 eV.", "Some polarisation reaches 1 per μm at 3.13 eV, and at 3.29 eV all of them do, a spread of 0.16 eV. The first polarisation lies at 43° from a and the last at 54° from b, 82° apart.", "Up to 10 eV, the mean ε₂, smoothed by 0.1 eV, has peaks of 0.70 at 3.6 eV, 0.81 at 4.5 eV and 5.6 at 8.3 eV.", "Sunlight (AM1.5G) offers 1.7 mA/cm² above the band gap of 3.03 eV, of which a film 500 nm thick on a mirror, with no reflection at its front, absorbs 1.1 by direct transitions. With only the radiative loss of a perfect absorber with that gap, a film's efficiency would be 2.6%. That is as uncertain as the absorption near the edge.", "The shift exceeds the gap that it corrects, so the strength of the absorption near the edge is uncertain. Where that absorption is strong, the index is uncertain too, even at long wavelengths. In a magnet one shift for all transitions is crude, and those within an ion's own shell, which colour many such crystals, are missing.", "The remaining notes are on the crystal's structure and ground state.", "Another structure of this formula, one built by analogy with a form of MgVO₃, in space group Cmcm, lies 99 meV per atom below the crystal.", "The magnetic order is undecided, since the lowest states are too close to rank with confidence.", "The gap depends on the order: in r²SCAN+U and on the same k-points, another state, with opposed spins and no net moment, has a gap that is 0.26 eV wider."]}, "run_times": {"this_property": ["HSE06 single point with band energies (10 atoms, 60 k-points, bands at 9 k-points, spin-polarised): 31 s on 16 vCPUs (AMD EPYC).", "r²SCAN+U single point with independent-particle optics (10 atoms, 288 k-points, 85 bands, k·p interpolation between the k-points, spin-polarised): 45 s on 16 vCPUs (AMD EPYC).", "r²SCAN+U single point with independent-particle optics (10 atoms, 288 k-points, 1 k-point for the optics, 24 empty bands, spin-polarised): 47 s on 16 vCPUs (AMD EPYC).", "Together these used 33 vCPU-minutes."]}}